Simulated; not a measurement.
{"formula": "Ag2S", "space_group": "P4/nmm", "property": "spin–orbit splittings at the band edges", "method": {"name": "r²SCAN with spin–orbit coupling", "program": "dft", "known_error": "In our tests on 11 semiconductors with no atom heavier than tellurium, r²SCAN's split-off energies were typically 5% under the measured ones (in Carrier and Wei, arXiv:cond-mat/0403409), while its gaps are usually too narrow, and its spin splittings have had only one test against measurement (Sakano et al., arXiv:1205.3005)."}, "notes": ["The bands, and so the gap, were made self-consistent with spin–orbit coupling, with no atom moved.", "The crystal has an inversion, which with time reversal keeps every level twofold, so no band's spins are split.", "The remaining notes are on the crystal's structure and ground state.", "r²SCAN puts Cu's and Ag's filled d levels too high, so such a compound's gap is typically 0.6 to 1.1 eV too narrow, and can close."], "values": {"r²SCAN_gap_without_the_coupling_eV": 0.71, "r²SCAN_gap_with_the_coupling_eV": 0.64, "valence_top_at": "Z", "conduction_bottom_at": "Γ", "valence_spin_splitting_meV": 0, "valence_spin_splitting_coefficient_α_eV_Å": 0, "conduction_spin_splitting_meV": 0, "conduction_spin_splitting_coefficient_α_eV_Å": 0}, "measured": ["Measured on Ag2S (P21/c): band gap 0.9 eV (300 K).", "Measured on Ag2S (P21/c): band gap 0.92 eV (powder, diffuse reflectance spectroscopy).", "Measured on Ag2S (α): band gap 0.9 eV (bulk, approximate)."], "structure": {"origin_choice": 2, "cell": {"a": 5.816, "c": 4.005}, "sites": [["Ag", "4d", 0, 0, 0], ["S", "2c", 0.25, 0.25, 0.3277]], "relaxed_in": "r²SCAN", "starting_structure": "a calculated one from the Materials Project"}, "ground_state": {"method": "r²SCAN", "program": "dft", "energy_above_hull_meV_per_atom": 15, "magnetic_order": "none"}, "notes_on_the_results": {"notes": ["Without the coupling, neither edge is a threefold level that lies clear of the other bands, so no split-off energy is given.", "The remaining notes are on the crystal's structure and ground state.", "The crystal's relaxation began in space group P2_1 with 6 atoms in the primitive cell, and ended within 0.03 Å of the higher symmetry of space group P4/nmm.", "The crystal lies 15 meV per atom above another structure of this formula, one from the Materials Project in space group Cmcm."]}, "run_times": {"this_property": ["r²SCAN+SOC single point with band energies (6 atoms, 112 k-points, with a search for the band edges over many further k-points): 13 s on 16 vCPUs (AMD EPYC)."]}}